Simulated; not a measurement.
{"property": "formation energy and charge levels of a defect in a 2D semiconductor or insulator", "host": "monolayer TiS₃ (ZrSe₃ type)", "formula": "TiS3", "defect": "an adatom of H", "symbol": "H_ad", "series": ["Adatoms on monolayer TiS₃, with what is put in changing", "Monolayers with H as an adatom, with the host changing"], "method": "Plane-wave PAW DFT in our DFT code, on a free-standing monolayer that repeats only in its plane, with no symmetry and no vibrations. r²SCAN+rVV10 made 118 rough relaxations in a cell of 64 sites at one k-point, from different sites, remade bonds, random moves and net spins, and from the lowest neutral shapes among 120 relaxations in the learned potential PET-MAD and in another. r²SCAN+rVV10 relaxed the lowest few at each charge in the main cell of 192 sites at Γ, and HSE06, which has no dispersion here, relaxed the lowest few of those, and each charge's shape at the next. r²SCAN+rVV10 also tried HSE06's lowest. rev-vdW-DF2 relaxed only r²SCAN+rVV10's lowest, or failing that HSE06's. Each of these three functionals has its own lattice, which is held. Forces were brought under 0.025 eV/Å. The charges from −2 to +2 were tried. The screened hybrid is a single point on HSE06's structure. It is r²SCAN with a share of exact exchange that follows the sheet's calculated screening, from 8% at short range to 100% at long range. Spin–orbit coupling is only in the values that name it, which are single points with any moment along the normal. Each listed charge's lowest state in the main cell was tested by our DFT code's search for lower electronic states. A charged cell is corrected to a lone defect by our own form of the dielectric-slab correction (after Komsa and others, Phys. Rev. X 4, 031044), with r²SCAN+rVV10's static polarisabilities and the far atoms' potentials. The large cell has 320 sites.", "lab_check_and_known_error": "This kind missed its lab check for levels, sites and ionisation energies, and passed it for the type of doping. The levels were measured by tunnelling in Mo and W dichalcogenides on substrates, while these sheets are free, and are themselves uncertain by 0.1 to 0.35 eV. With spin–orbit shifts added, HSE06's one-electron levels missed 21 measured depths by 0.30 eV on average (14% of the gap, against a mark of 10%), mostly by being shallower, and ordered 87% of clearly different pairs rightly. Its charge transition levels missed 12 by 0.29 eV (15%), the screened hybrid's by 0.27 (14%), and both ordered only 55% rightly. HSE06 had the measured type of doping in 24 of 26 cases, and the site, shape or spin in 10 of 14, some of them measured on thicker crystals, and two hosts' ionisation energies missed by 3% on average. Before doubtful measurements were set aside those were 25 of 29, 10 of 15 and, for three hosts, 6%. No formation energy was checked against a measurement. In r²SCAN+rVV10, and mostly in Mo and W dichalcogenides, a cell about twice as large moved formation energies and levels by 0.02 eV on average (under 1% of the mean energy or gap), though a shallow carrier's can move by 0.2. In that functional VASP repeated 49 formation energies to 0.02 eV on average (0.7% of their mean size), and 99 levels to under 0.01 eV (0.3% of the gap). In 59 cases from across this kind, a search with three times the starts found an HSE06 state that was over 0.1 eV lower (4% of a typical gap) at 10 of 195 charges, by up to 0.85 eV, though at none in a Mo or W dichalcogenide.", "definitions": "A defect counts as named while its guests stay near their sites and no other atom leaves its own by most of a bond. Other defects of the same atoms, such as swaps, weren't searched in full. Charge transition levels are thermodynamic, between the lowest shapes and spins found at each charge, and include the weakly screened energy of charging a sheet in vacuum. Of the band gaps, only the screened hybrid's and G₀W₀'s have that energy too, so a level just beyond another method's edge (a negative depth) can be inside a free sheet's gap. The screened hybrid's depths can be a few tenths of an eV too large, as its gap is mostly wider than G₀W₀'s and lacks spin–orbit coupling. A substrate or a dielectric would narrow the gap, and make donors and acceptors shallower. A carrier spreads over the cell if its mean weight on the outer half of the atoms is over 60% of that on all. A charge that is only such a carrier isn't counted, and a method that doesn't hold a charge has no value for its levels. A defect that is positive at mid-gap acts as a donor, and one that is negative as an acceptor, while a neutral one may still be a deep trap. There two charges are given where a level lies within 0.1 eV, and a neutral defect's spread carrier counts as given up. The screening length is 2π times the in-plane polarisability. One-electron levels are Kohn–Sham eigenvalues above that method's valence band, aligned by the far atoms with no charge correction. They're among the ten bands on either side of the last filled one, less those that spread over the cell. Without spin or spin–orbit coupling each holds two electrons. HSE06's solid reservoirs have r²SCAN+rVV10's cells, which are scaled to its own minimum unless they hold layers, chains or molecules. In a limit that is rich in one of the host's elements, the monolayer sets the other's, and no further compound is considered. A method in which the monolayer is unstable against its elements has no such limits. Heights count from the bent sheet, and nearest atoms are in Å from the defect's middle, with z along the normal. Moments are Hirshfeld's. A small v is a vacancy.", "notes": ["In HSE06 and r²SCAN+rVV10 neutral H_ad is metastable, since the same atoms are lower as another defect, which is described at the end. No barrier between them was calculated, and no other neutral value is of that form.", "At the charge +2, r²SCAN+rVV10 didn't hold a further hole at the defect.", "At the charge -2, r²SCAN+rVV10 didn't hold a further electron at the defect.", "In HSE06 the charge -1 is stable over less than 0.15 eV, which is within the method's error."], "host_values": {"lattice_constants_Å": {"HSE06": [3.395, 5.007], "r²SCAN+rVV10": [3.401, 5.007], "rev-vdW-DF2": [3.396, 4.993]}, "bonds_in_HSE06_Å": {"S–S": [2.03], "Ti–S": [2.44, 2.47, 2.66]}, "band_gap_eV": {"HSE06": 1.09, "screened hybrid": 1.51, "r²SCAN+rVV10": 0.52, "rev-vdW-DF2": 0.3, "r²SCAN+rVV10 with spin–orbit coupling": 0.52, "G₀W₀ from r²SCAN, on HSE06's structure": 1.37}, "valence_band_from_the_vacuum_eV": {"HSE06": -5.76, "screened hybrid": -6.03, "r²SCAN+rVV10": -5.59, "rev-vdW-DF2": -5.58, "r²SCAN+rVV10 with spin–orbit coupling": -5.59}, "static_screening_length_in_r²SCAN+rVV10_Å": 69.6, "formation_energy_eV_per_formula_unit": {"HSE06": -4.48, "r²SCAN+rVV10": -4.47, "rev-vdW-DF2": -4.16}}, "formation_energy_when_neutral_eV": {"caution": "Some of these results are doubtful; see the notes after them.", "from H₂ gas": {"HSE06": 0.9, "r²SCAN+rVV10": 0.78, "rev-vdW-DF2": 0.7, "r²SCAN+rVV10 in the large cell": 0.81}, "notes_on_the_results": {"caution": ["The defect overlaps its images, so this value depends on the cell's size. In r²SCAN+rVV10 it moves by +0.20 eV from Γ to the zone's boundary. In r²SCAN+rVV10, rev-vdW-DF2 and r²SCAN+rVV10 in the large cell a carrier spreads over the cell, unlike in HSE06. At the charge 0 the same atoms were 0.3 eV lower as another defect, in HSE06, which isn't counted."]}}, "energy_released_as_the_free_neutral_atom_joins_the_sheet_eV": {"HSE06": 1.37, "r²SCAN+rVV10": 1.56, "rev-vdW-DF2": 1.73, "r²SCAN+rVV10 in the large cell": 1.53}, "charge_with_the_Fermi_level_at_mid_gap": {"HSE06": "+1 or 0", "screened hybrid": "+1 or 0", "r²SCAN+rVV10": "+1", "rev-vdW-DF2": "+1"}, "charges_stable_within_the_gap": {"HSE06": [1, 0, -1], "screened hybrid": [1, 0, -1]}, "charge_transition_levels": [{"transition": "(+1/0)", "caution": "Some of these results are doubtful; see the notes after them.", "from_the_vacuum_eV": {"HSE06": -5.13, "screened hybrid": -5.19, "r²SCAN+rVV10": -5.36, "rev-vdW-DF2": -5.56, "r²SCAN+rVV10 with spin–orbit coupling": -5.36, "r²SCAN+rVV10 in the large cell": -5.34}, "above_the_valence_band_eV": {"HSE06": 0.64, "screened hybrid": 0.84, "r²SCAN+rVV10": 0.23, "rev-vdW-DF2": 0.02, "r²SCAN+rVV10 with spin–orbit coupling": 0.23, "r²SCAN+rVV10 in the large cell": 0.25}, "below_the_conduction_band_eV": {"HSE06": 0.45, "screened hybrid": 0.67, "r²SCAN+rVV10": 0.29, "rev-vdW-DF2": 0.27, "r²SCAN+rVV10 with spin–orbit coupling": 0.29, "r²SCAN+rVV10 in the large cell": 0.27}, "notes_on_the_results": {"caution": ["The defect overlaps its images, so this value depends on the cell's size. In r²SCAN+rVV10 it moves by +0.16 eV from Γ to the zone's boundary. In r²SCAN+rVV10, rev-vdW-DF2, r²SCAN+rVV10 with spin–orbit coupling and r²SCAN+rVV10 in the large cell a carrier spreads over the cell, unlike in HSE06. At the charge +1 the same atoms were 0.3 eV lower as another defect, in HSE06, which isn't counted. At the charge 0 the same atoms were 0.3 eV lower as another defect, in HSE06, which isn't counted."]}}, {"transition": "(0/-1)", "caution": "Some of these results are doubtful; see the notes after them.", "from_the_vacuum_eV": {"HSE06": -4.76, "screened hybrid": -4.89, "r²SCAN+rVV10": -4.91, "rev-vdW-DF2": -5.1, "r²SCAN+rVV10 with spin–orbit coupling": -4.91, "r²SCAN+rVV10 in the large cell": -4.81}, "above_the_valence_band_eV": {"HSE06": 1.0, "screened hybrid": 1.13, "rev-vdW-DF2": 0.48, "r²SCAN+rVV10 in the large cell": 0.78}, "below_the_conduction_band_eV": {"HSE06": 0.09, "screened hybrid": 0.37, "r²SCAN+rVV10": -0.16, "rev-vdW-DF2": -0.18, "r²SCAN+rVV10 with spin–orbit coupling": -0.16, "r²SCAN+rVV10 in the large cell": -0.26}, "notes_on_the_results": {"caution": ["In r²SCAN+rVV10, rev-vdW-DF2, r²SCAN+rVV10 with spin–orbit coupling and r²SCAN+rVV10 in the large cell a carrier spreads over the cell, unlike in HSE06. At the charge 0 the same atoms were 0.3 eV lower as another defect, in HSE06, which isn't counted."]}}], "agreement_of_the_methods": "HSE06, r²SCAN+rVV10 and rev-vdW-DF2 agree on the sign of the formation energy from the elements, and span 0.20 eV, or 22% of the largest. HSE06, screened hybrid, r²SCAN+rVV10 and rev-vdW-DF2 agree on its charge at mid-gap, though a level lies close to there. From the vacuum, the 4 functionals' (+1/0) levels span 0.43 eV, or 39% of HSE06's gap. From the vacuum, the 4 functionals' (0/-1) levels span 0.34 eV, or 31% of HSE06's gap.", "states": [{"charge": 1, "method": "HSE06", "net_spin_μB": 0, "structure": "One H lies 1.69 Å beyond the sheet's outer plane of atoms, leaning from its nearest atom, with 1 S at 1.35 Å. Of the host's atoms, these have drawn apart: S–Ti from 2.47 to 3.57 Å.", "Bader_charges_e": ["H +0.04"], "one_electron_levels_in_the_gap_eV": {"HSE06": [], "r²SCAN+rVV10 with spin–orbit coupling": []}, "charge_correction_eV": 0.74, "nearest_atoms": ["H 0.00 0.00 4.53", "S 0.88 -0.49 3.63", "S 1.33 1.28 2.70", "S -2.28 -0.58 2.75", "S -2.10 1.43 2.84", "Ti -0.51 0.40 1.32"]}, {"charge": 0, "method": "HSE06", "net_spin_μB": 1, "structure": "One H lies 1.61 Å beyond the sheet's outer plane of atoms, leaning from its nearest atom, with 1 S at 1.35 Å. Of the host's atoms, these have drawn apart: S–Ti from 2.47 to 3.54 Å.", "largest_moments_μB": ["Ti 0.50", "Ti 0.32", "Ti 0.06"], "Bader_charges_e": ["H +0.03"], "one_electron_levels_in_the_gap_eV": {"HSE06": ["0.41: up, filled, 72% on Ti, 28% on S"], "r²SCAN+rVV10 with spin–orbit coupling": []}, "nearest_atoms": ["H 0.00 0.00 4.46", "S -0.93 -0.41 3.57", "S -1.36 1.40 2.73", "S 2.24 -0.48 2.76", "S 2.07 1.54 2.85", "Ti 0.44 0.51 1.33"], "next_states_found": [{"higher_by_eV": {"HSE06": 0.27}, "net_spin_μB": 1, "structure": "One H lies 1.22 Å beyond the sheet's outer plane of atoms, in line with a site of S along the normal, with 1 S at 1.35 Å."}]}, {"charge": -1, "method": "HSE06", "net_spin_μB": 0, "structure": "One H lies 1.08 Å beyond the sheet's outer plane of atoms, in line with a site of S along the normal, with 1 S at 1.34 Å. Of the host's atoms, these have drawn apart: S–S from 2.03 to 2.74 Å.", "Bader_charges_e": ["H +0.01"], "one_electron_levels_in_the_gap_eV": {"HSE06": [], "r²SCAN+rVV10 with spin–orbit coupling": []}, "nearest_atoms": ["H 0.00 0.00 3.90", "S 0.00 -0.52 2.66", "S 0.00 2.22 2.66", "Ti 1.63 0.92 1.41", "Ti -1.64 0.92 1.41", "S 0.00 -3.22 2.89", "S 3.35 -0.13 2.85", "S -3.35 -0.13 2.85"]}], "lowest_neutral_shapes_of_the_search": [{"method": "r²SCAN+rVV10, roughly, in the small cell", "above_the_lowest_eV": 0.0, "net_spin_μB": 1, "structure": "One H lies 1.59 Å beyond the sheet's outer plane of atoms, leaning from its nearest atom, with 1 S at 1.35 Å. Of the host's atoms, these have drawn apart: S–Ti from 2.49 to 3.44 Å."}, {"method": "r²SCAN+rVV10, roughly, in the small cell", "above_the_lowest_eV": 0.12, "net_spin_μB": 1, "structure": "One H lies 1.24 Å beyond the sheet's outer plane of atoms, in line with a site of S along the normal, with 1 S at 1.35 Å. Of the host's atoms, these have drawn apart: S–S from 2.04 to 2.49 Å."}], "the_same_neutral_atoms_as_another_defect": {"lower_by_eV": {"HSE06": 0.31, "r²SCAN+rVV10": 0.19}, "method": "HSE06", "net_spin_μB": 1, "structure": "One S lies 1.89 Å outwards and 1.07 Å sideways from a site of S, with 1 H at 1.35 Å and 1 S at 2.06 Å. From it, that site's other neighbours are 2 Ti at 3.99 and 4.05 Å. One H lies 2.04 Å beyond the sheet's outer plane of atoms, leaning from its nearest atom, with 1 S at 1.35 Å."}, "run_times": ["r²SCAN+rVV10 single point in our DFT code (64 atoms): 19 s on 4 vCPUs (AMD EPYC).", "r²SCAN+rVV10 rough relaxations of the search, up to eight in turn, in our DFT code, 20 runs (65 atoms): 143 to 5,640 s each on 4 vCPUs (AMD EPYC, Intel Xeon).", "relaxations with a learned potential, and not DFT (65 atoms): 9 s on one shared H100.", "relaxations with the learned potential PET-MAD, and not DFT (65 atoms): 331 s on 16 vCPUs (AMD EPYC).", "r²SCAN+rVV10 single point in our DFT code, 5 runs (192 to 193 atoms): 73 to 269 s each on 16 vCPUs (AMD EPYC, AMD EPYC 9R45, Intel Xeon).", "r²SCAN+rVV10 relaxation in our DFT code, 11 runs (193 atoms): 210 to 1,371 s each on 16 vCPUs (AMD EPYC, Intel Xeon).", "r²SCAN+rVV10 relaxation in our DFT code, in which at least one calculation stopped for want of memory, 2 runs (193 atoms): 441 to 492 s each on 16 vCPUs (Intel Xeon).", "r²SCAN+rVV10 relaxation in our DFT code, 5 runs (193 to 321 atoms): 20 to 38 s each on one H100.", "HSE06 single point in our DFT code (192 atoms): 16 s on one H200.", "HSE06 relaxation in our DFT code, 9 runs (193 atoms): 19 to 68 s each on one H100.", "r²SCAN+rVV10 search for a lower electronic state in our DFT code, 2 runs (193 atoms): 645 to 699 s each on 16 vCPUs (Intel Xeon).", "HSE06 search for a lower electronic state in our DFT code, 4 runs (193 atoms): 71 to 94 s each on one H100.", "r²SCAN+rVV10 search for a lower electronic state in our DFT code, in which at least one calculation stopped for want of memory, 3 runs (193 atoms): 482 to 587 s each on 16 vCPUs (Intel Xeon).", "r²SCAN+rVV10 search for a lower electronic state in our DFT code, 3 runs (193 atoms): 32 to 44 s each on one H100.", "screened hybrid single point in our DFT code (192 atoms): 53 s on one H100.", "screened hybrid single point with a search for a lower electronic state in our DFT code, 3 runs (193 atoms): 80 to 204 s each on one H100.", "rev-vdW-DF2 single point in our DFT code (192 atoms): 164 s on 16 vCPUs (AMD EPYC 9755).", "rev-vdW-DF2 relaxation with a search for a lower electronic state in our DFT code, 3 runs (193 atoms): 385 to 1,200 s each on 16 vCPUs (Intel Xeon).", "r²SCAN+rVV10 spin–orbit single point in our DFT code (192 atoms): 19 s on one H100.", "r²SCAN+rVV10 spin–orbit single point with a search for a lower electronic state in our DFT code, 3 runs (193 atoms): 32 to 68 s each on one H100.", "r²SCAN+rVV10 single point in our DFT code (320 atoms): 18 s on one H100."]}